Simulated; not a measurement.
{"formula": "Sr2GeO4", "space_group": "Pna2_1", "property": "point defect", "of": {"defect": "interstitial H"}, "method": {"name": "HSE06 supercell at one k-point, with the atoms held where r²SCAN left them after a search in PBEsol, and corrected for its size", "program": "VASP 6.6.1, with our DFT code for the band gap and the permittivities, and pydefect 0.10.1 for the correction", "known_error": "Hydrogen's levels were 0.09 eV from measured ones on average in eight semiconductors, though in wide gaps it came out deep where a shallow state is also seen."}, "notes": ["Charges from +1 to −1 were calculated, in a supercell of 112 atoms whose images lie 11.5 Å apart. There, at one mean-value k-point, away from Γ, VASP relaxed eleven defect structures with PBEsol, and then, with r²SCAN, the best at each charge that the defect held. A relaxation stops, often at its first step in the second functional, once it is predicted to gain under 4 meV more in the first or 8 meV in the second, and that gain is counted. One that runs out of steps may have up to 50 meV left. The size correction (after Kumagai and Oba) uses a static permittivity of 12.1 to 13.5 by axis.", "Only its likeliest places were calculated, so a lower one may have been missed. Only the nearest neighbours are listed, so longer bonds may be left out.", "The remaining notes are on the crystal's structure and ground state.", "The gap in r²SCAN is typically 20 to 30% too narrow, by our tests."], "caution": "Some of these results are doubtful; see the notes after them.", "structure": {"cell": {"a": 14.306, "b": 5.877, "c": 9.936}, "sites": [["Sr", "4a", 0.0442, 0.2237, 0], ["Sr", "4a", 0.1209, 0.203, 0.3672], ["Sr", "4a", 0.1286, 0.728, 0.7721], ["Sr", "4a", 0.2035, 0.7088, 0.142], ["Ge", "4a", 0.0207, 0.2723, 0.6536], ["Ge", "4a", 0.2355, 0.7188, 0.486], ["O", "4a", 0.005, 0.0458, 0.7651], ["O", "4a", 0.0301, 0.4782, 0.2221], ["O", "4a", 0.0433, 0.7865, 0.0051], ["O", "4a", 0.1232, 0.82, 0.5186], ["O", "4a", 0.1364, 0.3313, 0.6134], ["O", "4a", 0.2025, 0.1444, 0.135], ["O", "4a", 0.2038, 0.4652, 0.9305], ["O", "4a", 0.2478, 0.5074, 0.3624]], "relaxed_in": "r²SCAN", "starting_structure": "a calculated one from the Materials Project"}, "values": {"host_band_gap_eV": 5.47, "stable_charges": [1, -1], "transition_levels": [{"charges": "+1/-1", "above_valence_band_eV": 3.97, "below_conduction_band_eV": 1.5}]}, "ground_state": {"method": "r²SCAN", "program": "our DFT code", "energy_above_hull_meV_per_atom": 0, "magnetic_order": "none"}, "notes_on_the_results": {"notes": ["VASP then ran HSE06 on four of the defect's structures and on the perfect cell, with the atoms held. Those are the states that were stable in r²SCAN or might become so, and the hybrid hasn't tested any other charge. The valence-band top is the perfect cell's highest level, moved by r²SCAN's step from its k-point to the true top, and the gap of 5.5 eV is HSE06's by our DFT code.", "As the Fermi level rises through the gap, the defect's charge goes from +1 to −1. (+1/−1) lies 3.97 eV above the valence-band top and 1.50 eV below the conduction-band bottom. It takes more than one electron at once (negative U), and there the charge 0 lies 1.15 eV higher.", "Counting from the valence-band top, the study from r²SCAN's energies, in the same gap, has (+1/−1) at 3.84 eV.", "At a charge of +1, it has 1 O at 1.04 Å. At a charge of −1, it has 1 Ge at 1.67 Å and 1 Sr at 2.41 Å.", "HSE06 often makes so wide a gap too narrow, by a few tenths of an eV or, in the widest, by over 2 eV, so levels may lie further from one edge or both than is given, and one just inside the true gap may be missed."]}, "run_times": {"this_property": ["Our DFT code, r²SCAN single point (56 atoms, 12 k-points): 36 s on 4 vCPUs (AMD EPYC).", "Our DFT code, HSE06 single point (56 atoms, 8 k-points): 2.8 min on 32 vCPUs (AMD EPYC).", "Our DFT code, r²SCAN single point with band energies (56 atoms, 30 k-points, bands at 4 k-points): 22 s on 16 vCPUs (AMD EPYC).", "Our DFT code, r²SCAN DFPT Γ-point phonons, permittivity and Born charges with their ground state (56 atoms, 12 k-points, further k-points of its own for the field's response): 6.8 min on 16 vCPUs (AMD EPYC).", "pydefect, finite-size charge corrections, 17 runs: 2 to 3 s each on 4 vCPUs, summing to 44 s.", "Its runs, timed or not, include those on the perfect crystal, and the semilocal search for the defect's structures."]}}